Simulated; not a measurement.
{"formula": "Ca6Ga2Al", "space_group": "Immm", "property": "orbital make-up of the electronic states", "method": {"name": "r²SCAN, with Löwdin's projections of the states", "program": "our DFT code", "known_error": "In our tests on 61 crystals, our DFT code and VASP agreed within 0.05 eV on a centre and 1 point on a share nine times in ten, but another choice of orbitals often changes a share by 10 to 60% of itself, and typically moves a centre by 0.1 eV, or by 0.3 for an early metal's d and 0.7 for a metal's p."}, "notes": ["Our DFT code projects the states on free atoms' orbitals, made orthogonal by Löwdin's method, and our own script averages over energy, so counts and shares are approximate."], "caution": "The crystal's structure or ground state is in some doubt; see the notes after the results.", "values": {"filled_shells": null, "shares_at_the_fermi_level_percent": null}, "structure": {"cell": {"a": 9.982, "b": 10.077, "c": 11.087}, "sites": [["Ca", "8l", 0, 0.3124, 0.2517], ["Ca", "8m", 0.1842, 0, 0.1624], ["Ca", "8n", 0.2808, 0.321, 0], ["Ga", "4g", 0, 0.1903, 0], ["Ga", "4i", 0, 0, 0.3846], ["Al", "2b", 0, 0.5, 0.5], ["Al", "2d", 0.5, 0, 0.5]], "relaxed_in": "r²SCAN", "starting_structure": "a calculated one from the Alexandria database"}, "ground_state": {"method": "r²SCAN", "program": "our DFT code", "energy_above_hull_meV_per_atom": 44, "magnetic_order": "ferromagnetic", "kind_of_order_is_decided_in_this_method": false}, "notes_on_the_results": {"notes": ["A run for this analysis departs from the ground state's: a moment differs by 0.38 μB. So one of the two isn't converged, or they are in different states. For that reason its figures, which follow, don't count as the crystal's values. Filled states per atom, of the shells that this analysis covers, with their centre, and in brackets their mean energies around the 10% and the 90% mark: Ga 4s, 1.6 electrons at −5.81 eV (−7.27 to −2.65); Ga 4p, 3.3 electrons at −1.27 eV (−3.33 to −0.22); Al 3p, 3.4 electrons at −0.97 eV (−2.61 to −0.17). Energies are from the Fermi level, and states are counted down to −17 eV. A shell may have gaps between its marks, and a little weight in a distant band can pull either one far out.", "A run for this analysis departs from the ground state's: a moment differs by 0.38 μB. So one of the two isn't converged, or they are in different states. For that reason its figures, which follow, don't count as the crystal's values. States at the Fermi level, per eV and per atom of each element: Ca 3d 0.557, Ga 4s 0.019, Ga 4p 0.759 and Al 3p 0.839. So the states there are 50% Ca 3d, 1% Ga 4s, 23% Ga 4p, 13% Al 3p and 14% in other orbitals. The d shell of Ca is wide enough to take in part of its neighbours' states, so its share can be too high. All the states, of both spins, per eV and atom: 0.738 at the Fermi level. Below it they average 0.927 over 0.3 eV and 0.723 over 1.5 eV, and above it 0.779 and 0.661. Within 1.5 eV of the Fermi level, and averaged over about 0.1 eV, that density is highest (1.02) at −0.30 eV, and stays above half of that from −1.18 to +0.62 eV. It is lowest (0.32) at +0.80 eV.", "The remaining notes are on the crystal's structure and ground state.", "The magnetic order is undecided, since no order with opposed spins was tried. DFT often gives a metal weak moments that the real one lacks, so this one's may not be real."]}, "run_times": {"this_property": ["Our DFT code, r²SCAN single point with density of states, 8 runs (18 atoms, 10×10×10 k-mesh for the density of states, spin-polarised): from 3.9 min (5×5×5 k-mesh) to 8.6 min (8×8×8 k-mesh) on 16 vCPUs (AMD EPYC), summing to 47 min.", "Of these, the runs added for the analysis of the shells (methods run: r²SCAN) used 6.5 vCPU-hours.", "Of these, the runs added for the analysis of the Fermi level (methods run: r²SCAN) used 6.1 vCPU-hours.", "A calculation may also rest on runs that weren't added for it."]}}